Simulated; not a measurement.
{"formula": "Ba4InSn", "space_group": "C2/c", "property": "relaxed structure and formation energy", "method": {"name": "r²SCAN", "program": "dft", "known_error": "On alloys and other crystals with few anions or none in our tests, it missed measured formation enthalpies by 0.05 eV per atom and volumes by 1.5% on average. Its competing phases and elements may have used any of our builds. Put on one zero, their energies agreed within 0.13 meV per atom in nine of ten, but about one magnetic run in fifty ended in another state."}, "notes": ["A learned potential took the relaxation's first steps, and DFT finished it. No distortion of lower symmetry was looked for, except any that an order of spins or orbitals brings, so the crystal may be unstable against one.", "The values with spin–orbit coupling rest on a further run, with no atom moved. All the others leave it out.", "The hull is built from a list of measured and predicted phases of these elements, in the same method. Most of those were relaxed by a learned potential and then loosely by DFT, which in a few left the potential's cell as it was.", "The states at the Fermi level are averaged over about 0.1 eV.", "A label such as Ba1 counts that element's sites, in the structure's order.", "The formation energy is relative to bcc Ba, tetragonal In and grey Sn.", "Our list of phases has no other structure of this formula, so none was compared.", "r²SCAN puts grey tin, the reference for Sn, about 0.1 eV per atom too far below white tin, the metal (against the real difference in Mehl et al., arXiv:2010.07168). So a metal's formation energy can be about 0.1 eV too high for each Sn atom, as our fit to measured intermetallics also finds, with a wide scatter. That changes its energy above the hull only where elemental Sn is a competing phase."], "structure": {"cell": {"a": 11.178, "b": 15.981, "c": 7.879, "beta": 122.09}, "sites": [["Ba", "8f", 0.1268, 0.1768, 0.0785], ["Ba", "8f", 0.1936, 0.4475, 0.258], ["In", "4e", 0, 0.0096, 0.25], ["Sn", "4e", 0, 0.638, 0.25]], "relaxed_in": "r²SCAN", "before_relaxation": {"source": "a calculated one from the Alexandria database", "space_group": "C2/c", "cell": {"a": 11.157, "b": 15.992, "c": 7.902, "beta": 122.26}, "sites": [["Ba", "8f", 0.1257, 0.178, 0.0816], ["Ba", "8f", 0.1935, 0.4456, 0.2607], ["In", "4e", 0, 0.0063, 0.25], ["Sn", "4e", 0, 0.6375, 0.25]]}}, "values": {"formation_energy_eV_per_atom": -0.521, "energy_above_hull_meV_per_atom": 83, "cohesive_energy_eV_per_atom": 2.82, "band_gap_eV": 0.0, "states_at_fermi_level_per_eV_per_atom": 0.41, "unenhanced_sommerfeld_coefficient_mJ_per_K2_per_mol_of_atoms": 0.97, "density_g_per_cm3": 4.36, "volume_Å3_per_atom": 49.69, "magnetic_order": "none", "formation_energy_with_spin_orbit_eV_per_atom": -0.524, "band_gap_with_spin_orbit_eV": 0.0, "states_at_fermi_level_with_spin_orbit_per_eV_per_atom": 0.43, "dimensions_of_bonding": 3, "is_polar": false, "nearest_neighbours_Å": {"Ba–In": 3.6, "Ba–Sn": 3.66}, "neighbours": {"Ba1": "2 In at 3.61 and 3.70 Å, 2 Sn at 3.68 and 3.69 Å and 6 Ba at 4.05 to 4.56 Å", "Ba2": "2 In at 3.60 and 3.62 Å, 2 Sn at 3.66 and 3.72 Å and 8 Ba at 4.05 to 4.56 Å", "In": "8 Ba at 3.60 to 3.70 Å", "Sn": "8 Ba at 3.66 to 3.72 Å"}, "shortest_distances_of_other_pairs_Å": {"In–In": 3.95}, "lowest_mixture_of_other_formulas": [{"formula": "Ba2Sn", "space_group": "Pnma", "share_of_atoms": 0.5, "formation_energy_eV_per_atom": -0.769, "structure_is_from": "the Materials Project"}, {"formula": "Ba28In11", "space_group": "Imm2", "share_of_atoms": 0.382, "formation_energy_eV_per_atom": -0.395, "structure_is_by_analogy": true}, {"formula": "BaIn", "space_group": "Cmcm", "share_of_atoms": 0.118, "formation_energy_eV_per_atom": -0.579, "structure_is_from": "the Materials Project"}], "energy_above_that_mixture_meV_per_atom": 83}, "notes_on_the_results": {"notes": ["No moments survive from a start with parallel spins."]}, "run_times": {"relaxation_and_ground_state": ["The learned potential PET-MAD, first guess at the structure, which DFT may not use (12 atoms): 13 s on 4 vCPUs (AMD EPYC).", "r²SCAN single point, 2 runs (12 atoms): 19 s (60 k-points, light settings) and 33 s (16 k-points, spin-polarised) on 4 vCPUs (AMD EPYC).", "r²SCAN single point (12 atoms, 60 k-points, spin-polarised, light settings): 16 s on 16 vCPUs (AMD EPYC).", "r²SCAN relaxation, 2 runs (12 atoms): 34 s (75 k-points, 7 steps) and 36 s (150 k-points, 5 steps) on 16 vCPUs (AMD EPYC).", "r²SCAN single point with band energies (12 atoms, 80 k-points, bands at 125 k-points): 26 s on 16 vCPUs (AMD EPYC).", "r²SCAN single point with density of states (12 atoms, 36 k-points, 288-point k-mesh for the density of states): 20 s on 16 vCPUs (AMD EPYC).", "r²SCAN+SOC single point with density of states (12 atoms, 36 k-points, 288-point k-mesh for the density of states): 75 s on 16 vCPUs (AMD EPYC).", "Together these used 60 vCPU-minutes."]}}